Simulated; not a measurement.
{"formula": "Sm2Zr2O7", "space_group": "Fd-3m", "property": "band gap under pressure", "method": {"name": "r²SCAN, from cells of slightly less and more volume with the shape and atoms relaxed, at 0 K", "program": "our DFT code", "known_error": "In our tests of r²SCAN on nine mostly stiff crystals without moments, the gap's dE/d ln V was on average 1.0 eV from the measured one and its dE/dP 7 meV per GPa, though a soft crystal's error per GPa can be many times that; none of those tests used our PAW files with 4f in the core."}, "notes": ["With 4f held in the core, the band edges are those of the other electrons, and the real crystal may have a 4f level between them.", "The remaining notes are on the crystal's structure and ground state.", "Sm is calculated as trivalent, with its 4f electrons held in the core, so their moment and levels are left out. Its PAW file is pslibrary's, regenerated with an added f projector that was set by agreement with VASP.", "Sm's empty 4f level may really lie below the conduction band, and narrow the gap.", "The gap in r²SCAN is usually too narrow, unless a real 4f level lies inside it."], "caution": "The crystal's structure or ground state is in some doubt; see the notes after the results.", "values": {"gap_slope_with_pressure_meV_per_GPa": -6.6, "gap_slope_with_log_volume_eV": 1.17, "least_direct_gap_slope_with_log_volume_eV": 1.55, "hydrostatic_bulk_modulus_GPa": 178}, "measured": ["The measured bulk modulus is 173 GPa (quoted by Zhang et al., Scientific Reports, 2017).", "Crystals usually soften as they warm, so a modulus that is measured at room temperature tends to lie below the true one at 0 K.", "Measured: bulk modulus 173 GPa (ultrasonic pulse-echo)."], "structure": {"origin_choice": 2, "cell": {"a": 10.619}, "sites": [["Sm", "16c", 0, 0, 0], ["Zr", "16d", 0.5, 0.5, 0.5], ["O", "8a", 0.125, 0.125, 0.125], ["O", "48f", 0.4133, 0.125, 0.125]], "relaxed_in": "r²SCAN", "starting_structure": "a calculated one from the Materials Project"}, "ground_state": {"method": "r²SCAN", "program": "our DFT code", "energy_above_hull_meV_per_atom": 0, "band_gap_eV": 3.81, "magnetic_order_without_4f_moments": "none"}, "notes_on_the_results": {"notes": ["With 2% less and more volume (steps of 0.02 in ln V), and the shape and atoms relaxed, the pressure changes by +3.71 and −3.42 GPa, which is a bulk modulus of 178 GPa.", "The r²SCAN gap changes by −26 meV when squeezed and by +21 meV when stretched, so dE/d ln V is 1.17 eV and dE/dP is −6.6 meV per GPa.", "The least direct gap changes by −34 meV when squeezed and by +28 meV when stretched, so its dE/d ln V is 1.55 eV and its dE/dP is −8.7 meV per GPa.", "The remaining notes are on the crystal's structure and ground state.", "Learned potentials relaxed some other structures of this formula and put them higher, and DFT didn't calculate them, so one may still be lower."]}, "run_times": {"this_property": ["Our DFT code, r²SCAN relaxation in a fixed cell, 3 runs (22 atoms, 5×5×5 k-mesh): from 9 s (2 steps) to 12 s (3 steps) on 16 vCPUs (AMD EPYC), summing to 30 s.", "Our DFT code, r²SCAN single point with band energies, 3 runs (22 atoms, 3×3×3 k-mesh): from 8 s (bands at 8 k-points) to 8 s (bands at 9 k-points) on 4 vCPUs (AMD EPYC), summing to 24 s.", "Together these used 9.6 vCPU-minutes."]}}